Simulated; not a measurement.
{"formula": "C10H30N4NiO6", "space_group": "P-1", "property": "refractive index and optical absorption", "method": {"name": "r²SCAN+rVV10 by independent particles, moved to HSE06's gap, without excitons, local fields, phonons or spin–orbit coupling", "program": "dft", "known_error": "We have no test on magnets, and in our tests on 54 other crystals with direct gaps over 1.2 eV, it missed the refractive index measured below the gap by 3% on average."}, "notes": ["In a magnet one shift for all transitions is crude, and those within an ion's own shell, which colour many such crystals, are missing.", "The onsets share the error of HSE06's gap. In our tests on 44 magnetic insulators of 3d metals, HSE06 missed the measured gap, mostly an edge of absorption, by 0.7 eV on average, and was usually too wide.", "Coordinates of k are in the reciprocal axes of the conventional cell.", "The remaining notes are on the crystal's structure and ground state.", "Without a U, the gap in r²SCAN+rVV10 of a compound with moments on an open d shell can be several times too narrow.", "r²SCAN+rVV10 can choose the wrong magnetic order, or give one to a crystal that really has none."], "caution": "The crystal's structure or ground state is in some doubt; see the notes after the results.", "values": {"refractive_index_at_long_wavelengths": 1.57, "electronic_permittivity": 2.46, "refractive_index_at_589_nm": 1.58, "refractive_index_at_589_nm_by_polarisation": {"at 41° from b": 1.54, "at 26° from c": 1.58, "nearly perpendicular to the bc plane": 1.62}, "birefringence_at_long_wavelengths": 0.076, "birefringence_at_589_nm": 0.08, "abbe_number": 63, "onset_of_direct_absorption_at_1_per_μm_eV": 5.15, "onset_above_band_gap_eV": 0.04, "onset_of_direct_absorption_at_10_per_μm_eV": 6.95, "direct_absorption_at_589_nm_per_μm": 0, "efficiency_of_an_ideal_solar_cell_0.5_μm_thick_by_direct_absorption_percent": 0.0}, "structure": {"cell": {"a": 6.469, "b": 7.522, "c": 8.707, "alpha": 73.86, "beta": 82.07, "gamma": 77.2}, "sites": [["N", "2i", 0.1551, 0.2118, 0.8521], ["N", "2i", 0.2224, 0.9319, 0.1728], ["H", "2i", -0.0022, 0.3309, 0.1577], ["H", "2i", 0.0152, 0.2908, 0.4732], ["H", "2i", 0.0384, 0.0317, 0.3572], ["H", "2i", 0.0639, 0.3382, 0.8647], ["H", "2i", 0.1195, 0.6111, 0.3709], ["H", "2i", 0.2332, 0.3535, 0.1372], ["H", "2i", 0.2729, 0.8706, 0.4197], ["H", "2i", 0.2773, 0.3354, 0.6167], ["H", "2i", 0.2879, 0.0897, 0.6628], ["H", "2i", 0.2963, 0.201, 0.8962], ["H", "2i", 0.3159, 0.0312, 0.1457], ["H", "2i", 0.3195, 0.8136, 0.1509], ["H", "2i", 0.2994, 0.6218, 0.6733], ["H", "2i", 0.4363, 0.3336, 0.3438], ["H", "2i", 0.4914, 0.4724, 0.804], ["Ni", "1a", 0, 0, 0], ["C", "2i", 0.0196, 0.7396, 0.3964], ["C", "2i", 0.1417, 0.9003, 0.3429], ["C", "2i", 0.1896, 0.2228, 0.6792], ["C", "2i", 0.3681, 0.7352, 0.8598], ["C", "2i", 0.4327, 0.6179, 0.7388], ["O", "2i", 0.0928, 0.4004, 0.1853], ["O", "2i", 0.1715, 0.7977, 0.8845], ["O", "2i", 0.4883, 0.2367, 0.0708]], "relaxed_in": "r²SCAN+rVV10", "starting_structure": "a measured one from the Crystallography Open Database"}, "ground_state": {"method": "r²SCAN+rVV10", "program": "dft", "energy_above_hull_meV_per_atom": 59, "magnetic_order": "ferromagnetic", "kind_of_order_is_decided_in_this_method": false}, "notes_on_the_results": {"notes": ["Every transition is moved up by 1.60 eV, which makes the least direct gap 5.14 eV, as in HSE06. The band gap in HSE06 is 5.10 eV, and without a phonon or the flip of a spin nothing is absorbed between the two.", "The transition across r²SCAN+rVV10's least direct gap, at the zone-boundary point k = (0, 0.5, 0.5), is weak: its Kane energy 2|p|²/m is 0.13 eV, as a mean over polarisations. The first transition at that point whose mean Kane energy is 1 eV or more lies 2.13 eV higher.", "Some polarisation reaches 1 per μm at 5.14 eV, and each has done so by 5.99 eV. But they don't all reach it at once until 6.49 eV.", "Up to 12 eV, the mean ε₂, smoothed by 0.1 eV, has peaks of 1.0 at 7.2 eV, 1.4 at 8.7 eV and 1.9 at 10.6 eV.", "The remaining notes are on the crystal's structure and ground state.", "Its volume ends 7% smaller than in the measured structure from which it began. The calculation leaves out thermal and zero-point expansion.", "The magnetic order is undecided, since the lowest states are too close to rank with confidence."]}, "run_times": {"this_property": ["HSE06 single point with band energies (51 atoms, 24 k-points, bands at 5 k-points, spin-polarised): 55 s on 16 vCPUs (AMD EPYC).", "r²SCAN+rVV10 single point with independent-particle optics (51 atoms, 120 k-points, 186 bands, k·p interpolation between the k-points, spin-polarised): 1.8 min on 16 vCPUs (AMD EPYC).", "r²SCAN+rVV10 single point with independent-particle optics (51 atoms, 120 k-points, 1 k-point for the optics, 77 empty bands, spin-polarised): 1.9 min on 16 vCPUs (AMD EPYC).", "Together these used 74 vCPU-minutes."]}}